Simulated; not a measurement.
{"series": "Quadrupole couplings: perfect cells of amorphous In–Zn oxide (In:Zn = 1:1)", "what_changes": "the cell, or the atom", "about": "These values are gathered from the members' own records, and the series may have further members that aren't given here. A pair of members is compared in the methods that have both. The methods disagree on it if two put it in opposite orders, each by more than any stated margin, and it's otherwise too close to tell if one is within that margin. Signs are counted likewise. A percentage is null where the mean size is within the margin. Agreement between methods doesn't show that they're right.", "quantities": [{"quantity": "the mean size of ¹¹⁵In's C_Q over a cell's atoms, in MHz", "methods_and_checks": ["Plane-wave PAW DFT in VASP 6.6.1, with the potentials In_d, Ga_d_GW, Zn, O and H, at 450 eV, in a periodic amorphous cell of about 72 metal atoms, made self-consistent at the one k-point (¼, ¼, ¼). Each run begins with a rough one in PBEsol, which in a charged cell gives a BRMIX warning, as it starts from neutral atoms. Every run is a single point at a structure that r²SCAN relaxed in our DFT code, in a cell that a learned potential had quenched. r²SCAN and LAK are meta-GGAs, and HSE06 is a screened hybrid. A quadrupole coupling, as NMR sees it, is C_Q = eQV_zz/h, where V_zz is the largest principal value in size of the electric field gradient at the nucleus, with the atoms at rest and no spin. η is that tensor's asymmetry, from 0 to 1, and near 1 the sign of C_Q means little. Q is 2.85783 for ²H, −25.58 for ¹⁷O, 772 for ¹¹⁵In, 107 for ⁷¹Ga and 122 for ⁶⁷Zn, in mb (Pyykkö, Mol. Phys. 116, 1328, 2018), the last good to 8%. The cores are frozen, so their polarisation is left out. Semicore r²SCAN frees the s and p shells under the metals' d shells, with their _sv_GW potentials at 520 eV. In, Ga and Zn count as bonded to O within 2.65, 2.35 and 2.5 Å, and to H within 2.45, 2.2 and 2.25, and H to O within 1.3. Against PySCF's r²SCAN with all electrons in 11 small molecules, the gradients at In, Ga and Zn were on average 10 to 12% too small with the usual potentials, and 2 to 4% with semicore ones, which free the next s and p shells. With either they were about 4% too small at O, and 3% too large at H. In four cells of amorphous InGaZnO₄, semicore potentials raised In's by 10%, Ga's by 9% and Zn's by 4%. No value here is corrected for that. In five defects' cells with the usual potentials, a cutoff of 600 eV or four k-points moved an element's in r²SCAN by under 1% on average. No larger cell was tried, and no second code has repeated a film. Against seven measured couplings of Zn, Ga and O in crystalline oxides and hydroxides, r²SCAN's median miss was 20%, which misses our bar of 15%, LAK's 20% and HSE06's 18%. r²SCAN's were 20 to 26% too small at three Ga, 43% at the one Zn, and up to 17% too large at three O. With semicore potentials, which we tried afterwards, its median miss was 18%. We found none at In or H, or in a film."], "members": [{"member": "cell 1", "r²SCAN": 204.0, "LAK": 202.0, "HSE06": 216.0, "semicore r²SCAN": 223.0}, {"member": "cell 2", "r²SCAN": 205.0, "LAK": 203.0, "HSE06": 216.0, "semicore r²SCAN": 220.0}, {"member": "cell 3", "r²SCAN": 196.0, "LAK": 195.0, "HSE06": 207.0, "semicore r²SCAN": 212.0}, {"member": "cell 4", "r²SCAN": 202.0, "LAK": 200.0, "HSE06": 213.0, "semicore r²SCAN": 216.0}, {"member": "cell 5", "r²SCAN": 178.0, "LAK": 177.0, "HSE06": 188.0, "semicore r²SCAN": 193.0}, {"member": "cell 6", "r²SCAN": 206.0, "LAK": 204.0, "HSE06": 218.0, "semicore r²SCAN": 224.0}, {"member": "cell 7", "r²SCAN": 200.0, "LAK": 199.0, "HSE06": 212.0, "semicore r²SCAN": 219.0}], "agreement": {"margin": 2.0, "all methods": {"on_each_member's_sign": {"agree": 7, "disagree": 0}, "on_each_pair's_order": {"agree": 15, "disagree": 0, "too_close_to_tell": 6}}, "LAK against r²SCAN": {"on_each_member's_sign": {"agree": 7, "disagree": 0}, "on_each_pair's_order": {"agree": 16, "disagree": 0, "too_close_to_tell": 5}, "mean_difference": -1.57, "mean_absolute_difference_as_percent_of_the_mean_size": 0.8, "mean_absolute_difference_in_changes_between_members_as_percent_of_their_mean_size": 5.7}, "HSE06 against r²SCAN": {"on_each_member's_sign": {"agree": 7, "disagree": 0}, "on_each_pair's_order": {"agree": 16, "disagree": 0, "too_close_to_tell": 5}, "mean_difference": 11.3, "mean_absolute_difference_as_percent_of_the_mean_size": 5.7, "mean_absolute_difference_in_changes_between_members_as_percent_of_their_mean_size": 8.5}, "semicore r²SCAN against r²SCAN": {"on_each_member's_sign": {"agree": 7, "disagree": 0}, "on_each_pair's_order": {"agree": 15, "disagree": 0, "too_close_to_tell": 6}, "mean_difference": 16.6, "mean_absolute_difference_as_percent_of_the_mean_size": 8.3, "mean_absolute_difference_in_changes_between_members_as_percent_of_their_mean_size": 24.5}}}, {"quantity": "the mean size of ⁶⁷Zn's C_Q over a cell's atoms, in MHz", "methods_and_checks": ["Plane-wave PAW DFT in VASP 6.6.1, with the potentials In_d, Ga_d_GW, Zn, O and H, at 450 eV, in a periodic amorphous cell of about 72 metal atoms, made self-consistent at the one k-point (¼, ¼, ¼). Each run begins with a rough one in PBEsol, which in a charged cell gives a BRMIX warning, as it starts from neutral atoms. Every run is a single point at a structure that r²SCAN relaxed in our DFT code, in a cell that a learned potential had quenched. r²SCAN and LAK are meta-GGAs, and HSE06 is a screened hybrid. A quadrupole coupling, as NMR sees it, is C_Q = eQV_zz/h, where V_zz is the largest principal value in size of the electric field gradient at the nucleus, with the atoms at rest and no spin. η is that tensor's asymmetry, from 0 to 1, and near 1 the sign of C_Q means little. Q is 2.85783 for ²H, −25.58 for ¹⁷O, 772 for ¹¹⁵In, 107 for ⁷¹Ga and 122 for ⁶⁷Zn, in mb (Pyykkö, Mol. Phys. 116, 1328, 2018), the last good to 8%. The cores are frozen, so their polarisation is left out. Semicore r²SCAN frees the s and p shells under the metals' d shells, with their _sv_GW potentials at 520 eV. In, Ga and Zn count as bonded to O within 2.65, 2.35 and 2.5 Å, and to H within 2.45, 2.2 and 2.25, and H to O within 1.3. Against PySCF's r²SCAN with all electrons in 11 small molecules, the gradients at In, Ga and Zn were on average 10 to 12% too small with the usual potentials, and 2 to 4% with semicore ones, which free the next s and p shells. With either they were about 4% too small at O, and 3% too large at H. In four cells of amorphous InGaZnO₄, semicore potentials raised In's by 10%, Ga's by 9% and Zn's by 4%. No value here is corrected for that. In five defects' cells with the usual potentials, a cutoff of 600 eV or four k-points moved an element's in r²SCAN by under 1% on average. No larger cell was tried, and no second code has repeated a film. Against seven measured couplings of Zn, Ga and O in crystalline oxides and hydroxides, r²SCAN's median miss was 20%, which misses our bar of 15%, LAK's 20% and HSE06's 18%. r²SCAN's were 20 to 26% too small at three Ga, 43% at the one Zn, and up to 17% too large at three O. With semicore potentials, which we tried afterwards, its median miss was 18%. We found none at In or H, or in a film."], "members": [{"member": "cell 1", "r²SCAN": 22.6, "LAK": 23.0, "HSE06": 23.2, "semicore r²SCAN": 23.0}, {"member": "cell 2", "r²SCAN": 19.9, "LAK": 20.3, "HSE06": 20.4, "semicore r²SCAN": 20.7}, {"member": "cell 3", "r²SCAN": 18.9, "LAK": 19.3, "HSE06": 19.4, "semicore r²SCAN": 19.6}, {"member": "cell 4", "r²SCAN": 21.6, "LAK": 22.0, "HSE06": 22.1, "semicore r²SCAN": 22.4}, {"member": "cell 5", "r²SCAN": 22.1, "LAK": 22.5, "HSE06": 22.7, "semicore r²SCAN": 22.8}, {"member": "cell 6", "r²SCAN": 22.3, "LAK": 22.8, "HSE06": 22.8, "semicore r²SCAN": 23.0}, {"member": "cell 7", "r²SCAN": 20.7, "LAK": 21.0, "HSE06": 21.3, "semicore r²SCAN": 21.4}], "agreement": {"margin": 0.2, "all methods": {"on_each_member's_sign": {"agree": 7, "disagree": 0}, "on_each_pair's_order": {"agree": 18, "disagree": 0, "too_close_to_tell": 3}}, "LAK against r²SCAN": {"on_each_member's_sign": {"agree": 7, "disagree": 0}, "on_each_pair's_order": {"agree": 19, "disagree": 0, "too_close_to_tell": 2}, "mean_difference": 0.4, "mean_absolute_difference_as_percent_of_the_mean_size": 1.9, "mean_absolute_difference_in_changes_between_members_as_percent_of_their_mean_size": 3.5}, "HSE06 against r²SCAN": {"on_each_member's_sign": {"agree": 7, "disagree": 0}, "on_each_pair's_order": {"agree": 20, "disagree": 0, "too_close_to_tell": 1}, "mean_difference": 0.543, "mean_absolute_difference_as_percent_of_the_mean_size": 2.6, "mean_absolute_difference_in_changes_between_members_as_percent_of_their_mean_size": 3.5}, "semicore r²SCAN against r²SCAN": {"on_each_member's_sign": {"agree": 7, "disagree": 0}, "on_each_pair's_order": {"agree": 18, "disagree": 0, "too_close_to_tell": 3}, "mean_difference": 0.686, "mean_absolute_difference_as_percent_of_the_mean_size": 3.2, "mean_absolute_difference_in_changes_between_members_as_percent_of_their_mean_size": 8.1}}}, {"quantity": "the mean size of ¹⁷O's C_Q over a cell's atoms, in MHz", "methods_and_checks": ["Plane-wave PAW DFT in VASP 6.6.1, with the potentials In_d, Ga_d_GW, Zn, O and H, at 450 eV, in a periodic amorphous cell of about 72 metal atoms, made self-consistent at the one k-point (¼, ¼, ¼). Each run begins with a rough one in PBEsol, which in a charged cell gives a BRMIX warning, as it starts from neutral atoms. Every run is a single point at a structure that r²SCAN relaxed in our DFT code, in a cell that a learned potential had quenched. r²SCAN and LAK are meta-GGAs, and HSE06 is a screened hybrid. A quadrupole coupling, as NMR sees it, is C_Q = eQV_zz/h, where V_zz is the largest principal value in size of the electric field gradient at the nucleus, with the atoms at rest and no spin. η is that tensor's asymmetry, from 0 to 1, and near 1 the sign of C_Q means little. Q is 2.85783 for ²H, −25.58 for ¹⁷O, 772 for ¹¹⁵In, 107 for ⁷¹Ga and 122 for ⁶⁷Zn, in mb (Pyykkö, Mol. Phys. 116, 1328, 2018), the last good to 8%. The cores are frozen, so their polarisation is left out. Semicore r²SCAN frees the s and p shells under the metals' d shells, with their _sv_GW potentials at 520 eV. In, Ga and Zn count as bonded to O within 2.65, 2.35 and 2.5 Å, and to H within 2.45, 2.2 and 2.25, and H to O within 1.3. Against PySCF's r²SCAN with all electrons in 11 small molecules, the gradients at In, Ga and Zn were on average 10 to 12% too small with the usual potentials, and 2 to 4% with semicore ones, which free the next s and p shells. With either they were about 4% too small at O, and 3% too large at H. In four cells of amorphous InGaZnO₄, semicore potentials raised In's by 10%, Ga's by 9% and Zn's by 4%. No value here is corrected for that. In five defects' cells with the usual potentials, a cutoff of 600 eV or four k-points moved an element's in r²SCAN by under 1% on average. No larger cell was tried, and no second code has repeated a film. Against seven measured couplings of Zn, Ga and O in crystalline oxides and hydroxides, r²SCAN's median miss was 20%, which misses our bar of 15%, LAK's 20% and HSE06's 18%. r²SCAN's were 20 to 26% too small at three Ga, 43% at the one Zn, and up to 17% too large at three O. With semicore potentials, which we tried afterwards, its median miss was 18%. We found none at In or H, or in a film."], "members": [{"member": "cell 1", "r²SCAN": 2.57, "LAK": 2.39, "HSE06": 2.71, "semicore r²SCAN": 2.56}, {"member": "cell 2", "r²SCAN": 2.67, "LAK": 2.51, "HSE06": 2.81, "semicore r²SCAN": 2.66}, {"member": "cell 3", "r²SCAN": 2.51, "LAK": 2.36, "HSE06": 2.63, "semicore r²SCAN": 2.5}, {"member": "cell 4", "r²SCAN": 2.56, "LAK": 2.41, "HSE06": 2.7, "semicore r²SCAN": 2.56}, {"member": "cell 5", "r²SCAN": 2.74, "LAK": 2.56, "HSE06": 2.9, "semicore r²SCAN": 2.74}, {"member": "cell 6", "r²SCAN": 2.64, "LAK": 2.47, "HSE06": 2.79, "semicore r²SCAN": 2.63}, {"member": "cell 7", "r²SCAN": 2.89, "LAK": 2.71, "HSE06": 3.04, "semicore r²SCAN": 2.87}], "agreement": {"margin": 0.02, "all methods": {"on_each_member's_sign": {"agree": 7, "disagree": 0}, "on_each_pair's_order": {"agree": 19, "disagree": 0, "too_close_to_tell": 2}}, "LAK against r²SCAN": {"on_each_member's_sign": {"agree": 7, "disagree": 0}, "on_each_pair's_order": {"agree": 20, "disagree": 0, "too_close_to_tell": 1}, "mean_difference": -0.167, "mean_absolute_difference_as_percent_of_the_mean_size": 6.3, "mean_absolute_difference_in_changes_between_members_as_percent_of_their_mean_size": 10.6}, "HSE06 against r²SCAN": {"on_each_member's_sign": {"agree": 7, "disagree": 0}, "on_each_pair's_order": {"agree": 19, "disagree": 0, "too_close_to_tell": 2}, "mean_difference": 0.143, "mean_absolute_difference_as_percent_of_the_mean_size": 5.4, "mean_absolute_difference_in_changes_between_members_as_percent_of_their_mean_size": 9.4}, "semicore r²SCAN against r²SCAN": {"on_each_member's_sign": {"agree": 7, "disagree": 0}, "on_each_pair's_order": {"agree": 20, "disagree": 0, "too_close_to_tell": 1}, "mean_difference": -0.00857, "mean_absolute_difference_as_percent_of_the_mean_size": 0.3, "mean_absolute_difference_in_changes_between_members_as_percent_of_their_mean_size": 5.0}}}]}